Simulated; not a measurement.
{"formula": "RaEuTa2O7", "space_group": "Immm", "property": "electric field gradients and quadrupole couplings", "method": {"name": "r²SCAN", "program": "dft", "known_error": "In our tests on 74 crystals, none a known magnet or with a U, 83 quadrupole couplings lay typically 10% from the measured ones, but small ones can be far off, and in four salts with nearly degenerate d orbitals Fe's Mössbauer splittings were mostly 1.6 to 3 times too large."}, "notes": ["The gradients are for atoms at rest. Vzz is the tensor's principal value of largest size. A coupling is the size of eQVzz/h, for the isotope's tabulated quadrupole moment Q (Stone, IAEA, INDC(NDS)-0833, 2021). A site's number counts its element's sites in the structure's order.", "Spin–orbit coupling is left out, which can move the gradients at and beside Eu and Ta. In our tests it moved some heavy elements' by next to nothing, and Bi's in Bi₂Se₃ by over half.", "We haven't compared a gradient at Eu with measurement, so the known error doesn't cover it.", "We haven't compared a gradient at Ra with measurement, so the known error doesn't cover it.", "The gradients are those of the magnetic state, whose order, uneven filling of the orbitals or slight distortion can give a site a gradient or an asymmetry that the structure's symmetry forbids. Where it makes a site's atoms differ, the largest is given. An NQR line leaves out the hyperfine field of that order, which would split it.", "The remaining notes are on the crystal's structure and ground state.", "Nearly all the compounds of Ra from which the hull is built are copies of like elements' compounds, so a missing competing phase is likelier than usual.", "r²SCAN can make the volume of a compound of divalent Eu 5% too small.", "r²SCAN can choose the wrong magnetic order in a metal."], "caution": "Some of these results are doubtful; see the notes after them.", "structure": {"cell": {"a": 4.002, "b": 7.86, "c": 20.651}, "sites": [["Ra", "4i", 0, 0, 0.2383], ["Eu", "2a", 0, 0, 0], ["Eu", "2d", 0.5, 0, 0.5], ["Ta", "8l", 0, 0.2512, 0.3998], ["O", "4h", 0, 0.2069, 0.5], ["O", "4i", 0, 0, 0.3904], ["O", "4j", 0.5, 0, 0.0757], ["O", "8l", 0, 0.2475, 0.0884], ["O", "8l", 0, 0.2953, 0.3112]], "relaxed_in": "r²SCAN", "starting_structure": "a guess, made by putting other elements into another crystal's structure, with its cell estimated from like compounds, by learned potentials and a fit to DFT's volumes"}, "values": {"sites": {"Ra": {"Vzz_1e21_V_per_m2": -38.2, "asymmetry": 0.23}, "Eu1": {"Vzz_1e21_V_per_m2": 13.4, "asymmetry": 0.11, "isotope": "151Eu", "quadrupole_coupling_size_MHz": 293, "highest_NQR_line_MHz": 87.6}, "Eu2": {"Vzz_1e21_V_per_m2": 13.8, "asymmetry": 0.34, "isotope": "151Eu", "quadrupole_coupling_size_MHz": 302, "highest_NQR_line_MHz": 88.6}, "Ta": {"Vzz_1e21_V_per_m2": -14.8, "asymmetry": 0.5, "isotope": "181Ta", "quadrupole_coupling_size_MHz": 1132, "highest_NQR_line_MHz": 236}, "O1": {"Vzz_1e21_V_per_m2": 1.45, "asymmetry": 0.76, "Vzz_axis": "along c (towards a neighbouring Ta)", "isotope": "17O", "quadrupole_coupling_size_MHz": 0.899, "highest_NQR_line_MHz": 0.247}, "O2": {"Vzz_1e21_V_per_m2": 1.3, "asymmetry": 0.55, "Vzz_axis": "along b (towards a neighbouring Ta)", "isotope": "17O", "quadrupole_coupling_size_MHz": 0.807, "highest_NQR_line_MHz": 0.23}, "O3": {"Vzz_1e21_V_per_m2": 2.5, "asymmetry": 0.85, "Vzz_axis": "along b", "isotope": "17O", "quadrupole_coupling_size_MHz": 1.55, "highest_NQR_line_MHz": 0.42}, "O4": {"Vzz_1e21_V_per_m2": 2.6, "asymmetry": 0.77, "Vzz_axis": "along a (towards a neighbouring Ta)", "isotope": "17O", "quadrupole_coupling_size_MHz": 1.61, "highest_NQR_line_MHz": 0.443}, "O5": {"Vzz_1e21_V_per_m2": -2.05, "asymmetry": 0.22, "Vzz_axis": "towards a neighbouring Ta", "isotope": "17O", "quadrupole_coupling_size_MHz": 1.27, "highest_NQR_line_MHz": 0.378}}}, "ground_state": {"method": "r²SCAN", "program": "dft", "energy_above_hull_meV_per_atom": 0, "magnetic_order": "antiferromagnetic", "kind_of_order_is_decided_in_this_method": false}, "notes_on_the_results": {"notes": ["By Löwdin's projections, O3's p orbital along the axis of Vzz holds 1.62 electrons, and the two across it 1.68 each on average; O4's p orbital along the axis of Vzz holds 1.61 electrons, and the two across it 1.68 each on average; O5's p orbital along the axis of Vzz holds 1.65 electrons, and the two across it 1.63 each on average. These counts move charge from anions to cations, so they compare only between sites with like neighbours, and to about 0.03 electron. In our tests an imbalance of under 0.2 electron followed the gradient poorly.", "At Ra, Eu1, Eu2 and Ta, a coarser mesh of k-points may change the gradient by up to a quarter, or by 0.04 × 10²¹ V/m² where it is small.", "Where the asymmetry is near 1, Vzz's sign and axis say little.", "The remaining notes are on the crystal's structure and ground state.", "The magnetic order is undecided, since the lowest states are too close to rank with confidence.", "r²SCAN puts europium's filled 4f states too high, which often closes a gap. In that functional the crystal's electrons nearly fill whole bands, so the real one may well be a semiconductor."]}, "run_times": {"this_property": ["r²SCAN single point with electric field gradients (44 atoms, 189 k-points, spin-polarised): 4.6 min on 16 vCPUs (AMD EPYC).", "r²SCAN single point with electric field gradients, 2 runs (44 atoms, 100 k-points, spin-polarised): 17 to 19 min each on 32 vCPUs (Intel Xeon).", "r²SCAN single point (44 atoms, 200 k-points, spin-polarised): 24 min on 32 vCPUs (Intel Xeon).", "Together these used 34 vCPU-hours."]}}